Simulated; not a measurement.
{"formula": "LuAl3C3", "space_group": "P6_3/mmc", "property": "effective masses", "method": {"name": "r²SCAN without spin–orbit coupling or phonons, as the bare bands' conductivity masses, averaged over each edge's carriers at 300 K", "program": "The DFT code and BoltzTraP2 26.3.1"}, "notes": ["A carrier's mass is the harmonic mean over directions.", "The distance to the next band is the least at one k-point, among the states within 0.1 eV of the edge."], "caution": "Some of these results are doubtful; see the notes after them.", "values": {"electron_mass_mₑ": 0.31, "electron_masses_by_direction_mₑ": {"in the ab plane": 0.25, "along c": 0.61}, "electron_density_of_states_mass_mₑ": 0.85, "effective_density_of_conduction_states_at_300_K_per_cm3": 2e+19, "conduction_bottom_at": "M", "distance_to_the_next_conduction_band_eV": 0.16, "hole_mass_mₑ": 0.36, "hole_masses_by_direction_mₑ": {"in the ab plane": 1.0, "along c": 0.16}, "hole_density_of_states_mass_mₑ": 0.52, "effective_density_of_valence_states_at_300_K_per_cm3": 9.4e+18, "valence_top_at": "Γ", "distance_to_the_next_valence_band_eV": 0.2}, "structure": {"cell": {"a": 3.388, "c": 17.041}, "sites": [["Lu", "2a", 0, 0, 0], ["Al", "2c", "1/3", "2/3", 0.25], ["Al", "4f", "1/3", "2/3", 0.6323], ["C", "2d", "1/3", "2/3", 0.75], ["C", "4f", "1/3", "2/3", 0.0906]], "relaxed_in": "r²SCAN", "starting_structure": "a calculated one from the Materials Project"}, "ground_state": {"method": "r²SCAN", "program": "dft", "energy_above_hull_meV_per_atom": 0, "magnetic_order": "none"}, "notes_on_the_results": {"notes": ["The gap of these bands, 0.28 eV, is well under HSE06's with spin–orbit coupling, 0.70, so a light band's mass is probably too light.", "The remaining notes are on the crystal's structure and ground state.", "In r²SCAN, a gap as narrow as this crystal's is often half the real one, or less."], "on_the_method": {"known_error": "These bands' gap is far from HSE06's, which our tests don't cover, and a light band's mass can then be off by a factor of two or more."}}, "run_times": {"this_property": ["r²SCAN single point with band energies (14 atoms, 162 k-points, bands at 38 k-points): 15 s on 4 vCPUs (AMD EPYC).", "r²SCAN single point with band energies, 5 runs (14 atoms, 162 k-points): from 7 s (bands at 96 k-points) to 13 s (bands at 320 k-points) on 16 vCPUs (AMD EPYC), summing to 47 s.", "BoltzTraP2, band interpolation and Boltzmann transport (14 atoms, 7 bands, 391 irreducible k-points): 39 s on 4 vCPUs (Intel Xeon).", "Together these used 16 vCPU-minutes."]}}